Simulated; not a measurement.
{"formula": "MgCd4Te5", "space_group": "R3m", "property": "surface energy and band edges", "of": {"face": "(1 1 -2 3)", "terminations": ["Cd, with Te at 0.11 Å, Cd at 0.46 Å, Te at 0.57 Å and Mg at 0.92 Å beneath it as cut", "Te, with Cd at 0.12 Å, Te at 0.46 Å, Cd at 0.57 Å, Te at 0.92 Å and Mg at 1.03 Å beneath it as cut"]}, "method": {"name": "r²SCAN+rVV10 on a slab", "program": "dft"}, "notes": ["The cut breaks 6.0 Cd–Te (2.82 Å) and 1.3 Mg–Te (2.80 Å) bonds per nm², for the two new faces together.", "The slab's two sides differ, so its energy and stress are their means, and any pair of numbers is in the order of the terminations.", "The slab is bare and stoichiometric. A learned potential (PET-OMat) chose its cut.", "The values leave out spin–orbit coupling.", "The remaining notes are on the crystal's structure and ground state.", "The gap in r²SCAN+rVV10 is typically 20 to 30% too narrow, by our tests.", "With spin–orbit coupling a gap in r²SCAN+rVV10 is usually too narrow, so it needn't be nearer the real one than the gap without."], "caution": "Some of these results are doubtful; see the notes after them.", "structure": {"cell": {"a": 4.601, "c": 56.287}, "sites": [["Mg", "3a", 0, 0, 0], ["Cd", "3a", 0, 0, 0.1998], ["Cd", "3a", 0, 0, 0.3991], ["Cd", "3a", 0, 0, 0.6001], ["Cd", "3a", 0, 0, 0.7995], ["Te", "3a", 0, 0, 0.1496], ["Te", "3a", 0, 0, 0.3488], ["Te", "3a", 0, 0, 0.5499], ["Te", "3a", 0, 0, 0.7493], ["Te", "3a", 0, 0, 0.9504]], "relaxed_in": "r²SCAN+rVV10", "starting_structure": "a calculated one from the Alexandria database", "slab": {"atoms": 80, "thickness_A": 18.3, "surface_cell": {"a": 7.97, "b": 18.95, "gamma": 94.0}}}, "values": {"mean_surface_energy_J_per_m2": null, "ionisation_energy_eV": null, "electron_affinity_eV": null}, "ground_state": {"method": "r²SCAN+rVV10", "program": "dft", "energy_above_hull_meV_per_atom": 1, "magnetic_order": "none"}, "notes_on_the_results": {"notes": ["As cut, the slab has an electric field inside, from a polar cut or from charge that passes between its sides, and it wasn't relaxed. Another termination of this face needn't have one. Such a field tilts a slab's levels, and makes its energy depend on its thickness. So its figures are unreliable, and none is given as a value."], "on_the_method": {"known_error": "None applies, since it gives no value."}}, "run_times": {"this_property": ["The learned potential PET-OMat, first guess at the structure, which DFT may not use (10 atoms): 7 s on 4 vCPUs (Intel Xeon).", "The learned potential PET-OMat, screening and relaxations of candidate slabs, 4 runs (at most 128 atoms): from 34 s (1 face) to 4.3 min (14 faces) on 16 vCPUs, summing to 7.7 min.", "r²SCAN+rVV10 relaxation in a fixed cell, 4 runs (cell with vacuum): from 50 s (50 atoms, 3 k-points, 4 steps) to 2.5 min (80 atoms, 4 k-points, 5 steps) on 16 vCPUs (AMD EPYC), summing to 6.0 min.", "r²SCAN+rVV10 single point, 17 runs: from 24 s (50 atoms, 2 k-points, cell with vacuum) to 6.8 min (80 atoms, 21 k-points, cell with vacuum) on 16 vCPUs (AMD EPYC), summing to 39 min.", "r²SCAN+rVV10 single point, 4 runs (10 atoms): from 15 s (55 k-points) to 33 s (66 k-points) on 4 vCPUs (AMD EPYC), summing to 1.8 min.", "r²SCAN+rVV10 single point with band energies, 2 runs (80 atoms, cell with vacuum): 4.8 min (6 k-points, bands at 11 k-points) and 5.5 min (5 k-points, bands at 13 k-points) on 16 vCPUs (AMD EPYC).", "r²SCAN+rVV10 single point with band energies, 2 runs (10 atoms, bands at 1 k-point): 5 s (25 k-points) and 6 s (49 k-points) on 4 vCPUs (AMD EPYC).", "HSE06 single point (10 atoms, 49 k-points): 21 s on 16 vCPUs (AMD EPYC).", "HSE06 single point, 2 runs (50 atoms, cell with vacuum): 14 min (2 k-points) and 32 min (3 k-points) on 32 vCPUs (AMD EPYC).", "Together these used 42 vCPU-hours.", "These runs were for 6 cuts of its faces together."]}}